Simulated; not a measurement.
{"formula": "PaNpVO6", "space_group": "P-31c", "property": "band gap", "method": {"name": "HSE06, without phonons or spin–orbit coupling", "program": "dft", "known_error": "We have no test on such magnets, and in our tests on four magnetic dioxides of actinides HSE06 missed the measured gap by 0.3 eV on average."}, "notes": ["HSE06 can hold up moments and open a false gap in a compound that is really a metal, as many with one d electron or a mixed valence are.", "Spin–orbit coupling, which is left out, splits a partly filled f shell, and may change this gap markedly.", "The remaining notes are on the crystal's structure and ground state.", "Few compounds of Pa have been made, so a missing competing phase is likelier than usual.", "A partly filled 5f shell has several states in r²SCAN, and a calculation can end in one that is up to 0.1 eV per atom above the lowest, with another gap and another ranking of the magnetic orders.", "The ground state's moments on neptunium are the spins alone, without the orbital moments that spin–orbit coupling brings. The real moments on neptunium, and their order, may be quite different, or they may vanish.", "r²SCAN puts the filled 5f levels of neptunium too high and the empty ones too low, so the real gap may be much wider than r²SCAN's, as it was by 1.5 to 2 eV in our tests of three dioxides.", "r²SCAN can choose the wrong magnetic order, or give one to a crystal that really has none."], "caution": "Some of these results are doubtful; see the notes after them.", "values": {"band_gap_eV": 2.22, "gap_type": "direct", "valence_top_at": "Γ", "conduction_bottom_at": "Γ", "least_direct_gap_eV": 2.22, "band_gap_with_spin_orbit_eV": null}, "structure": {"cell": {"a": 5.432, "c": 9.634}, "sites": [["Pa", "2c", "1/3", "2/3", 0.25], ["Np", "2b", 0, 0, 0], ["V", "2d", "2/3", "1/3", 0.25], ["O", "12i", 0.0235, 0.3549, 0.6354]], "relaxed_in": "r²SCAN", "starting_structure": "a calculated one from the Alexandria database"}, "ground_state": {"method": "r²SCAN", "program": "dft", "energy_above_hull_meV_per_atom": 117, "band_gap_eV": 0.36, "band_gap_with_spin_orbit_eV": 0.39, "magnetic_order": "ferromagnetic"}, "notes_on_the_results": {"notes": ["Both edges belong to the majority spin.", "HSE06's state is the lower of two that were found with the d or f orbitals filled differently, by 117 meV per atom.", "HSE06 with spin–orbit coupling isn't set up here for magnets. The change that the coupling makes in r²SCAN would leave a gap of 2.25 eV, but what it does to this partly filled shell there needn't hold in HSE06.", "The remaining notes are on the crystal's structure and ground state.", "The gap depends on the magnetic order: on the k-points of the final runs in r²SCAN, an order with opposed spins at +11.4 meV per Np or V atom has a gap about 0.4 eV wider than the given order's."]}, "run_times": {"this_property": ["HSE06 single point with band energies, 2 runs (18 atoms, 48 k-points, bands at 2 k-points, spin-polarised): 1.8 to 6.7 min each on 16 vCPUs (Intel Xeon).", "PBEsol+U single point, 6 runs (18 atoms, 12 k-points, spin-polarised): 29 s to 2.8 min each on 4 vCPUs (Intel Xeon), summing to 11 min.", "PBEsol+U search for the lowest filling of the orbitals (18 atoms, 12 k-points, spin-polarised, light settings): 2.1 min on 4 vCPUs (Intel Xeon).", "Together these used 3.2 vCPU-hours."]}}